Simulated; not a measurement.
{"formula": "ZnInGaTe4", "space_group": "I-4", "property": "dielectric response", "method": {"name": "r²SCAN perturbation theory for the field, and r²SCAN+rVV10 finite displacements for the vibrations, at 0 K", "program": "dft", "known_error": "In our tests against measurements, in r²SCAN, electronic permittivities of main-group and closed-shell compounds were typically 4% too high (65 crystals), and static ones under 20 were 4% off (85, mostly measured at room temperature)."}, "notes": ["In our tests on crystals that have gaps under 1.5 eV and no Pb or Bi, the electronic permittivity was up to 40% off.", "The indices and the reflectance, at normal incidence, hold well below the gap and above the vibrations, and the polarisability is by Clausius and Mossotti's relation. A single permittivity is a mean over directions, and the single index and the reflectance follow from the mean electronic permittivity. The principal indices are listed lowest first, and the birefringence is their spread.", "Tensors have x along a and y in the plane of a and b, and a Born tensor is that of the atom at its site's listed position, with a row for each direction of the field.", "The listed frequencies are harmonic, at Γ and transverse, with each degenerate set given once. Stability away from Γ wasn't calculated.", "The static permittivity is for a cell that keeps its shape, so it leaves out any part from a piezoelectric strain.", "The values leave out spin–orbit coupling.", "The remaining notes are on the crystal's structure and ground state.", "The gap in r²SCAN+rVV10 is typically 20 to 30% too narrow, by our tests.", "With spin–orbit coupling a gap in r²SCAN+rVV10 is usually too narrow, so it needn't be nearer the real one than the gap without."], "caution": "Some of these results are doubtful; see the notes after them.", "structure": {"cell": {"a": 6.017, "c": 12.229}, "sites": [["Zn", "2a", 0, 0, 0], ["In", "2c", 0, 0.5, 0.25], ["Ga", "2b", 0, 0, 0.5], ["Te", "8g", 0.2199, 0.2763, 0.6276]], "relaxed_in": "r²SCAN+rVV10", "starting_structure": "a calculated one, made by putting other elements into a structure from the Materials Project or the Crystallography Open Database and relaxing it with the learned potential PET-OMat"}, "values": {"static_permittivity": 11.8, "electronic_permittivity": 9.03, "ionic_permittivity": 2.79, "refractive_index": 3.0, "principal_refractive_indices": [2.974, 3.019, 3.019], "birefringence": 0.045, "reflectance_below_the_gap": 0.251, "electronic_polarisability_Å3_per_formula_unit": 38.5, "static_permittivity_tensor": [[11.7, 0, 0], [0, 11.7, 0], [0, 0, 12.0]], "electronic_permittivity_tensor": [[9.12, 0, 0], [0, 9.12, 0], [0, 0, 8.85]], "born_charges_e": [{"site": "Zn", "mean": 2.06, "tensor": [[2.18, -0.42, 0], [0.42, 2.18, 0], [0, 0, 1.82]]}, {"site": "In", "mean": 2.74, "tensor": [[2.55, -0.18, 0], [0.18, 2.55, 0], [0, 0, 3.13]]}, {"site": "Ga", "mean": 2.52, "tensor": [[2.56, 0.66, 0], [-0.66, 2.56, 0], [0, 0, 2.44]]}, {"site": "Te", "mean": -1.83, "tensor": [[-1.96, -0.5, -0.48], [-0.47, -1.69, 0.43], [-0.27, 0.26, -1.85]]}], "infrared_active_frequencies_cm-1": [55, 71, 73, 85, 160, 163, 172, 175, 195, 211], "permittivity_that_each_adds": [0.01, 0.04, 0.02, 0.37, 0.75, 0.33, 0.43, 0.08, 0.52, 0.24], "other_optical_frequencies_cm-1": [105, 129, 141], "highest_polar_longitudinal_frequency_cm-1": 222}, "ground_state": {"method": "r²SCAN+rVV10", "program": "dft", "energy_above_hull_meV_per_atom": 3, "magnetic_order": "none"}, "notes_on_the_results": {"notes": ["The least direct gap is only 1.45 eV in r²SCAN+rVV10, whose gaps are usually too narrow, so the electronic permittivity and the figures that grow with it may be too large. In our tests r²SCAN's ε∞ was 7% above measurement in GaAs, but 29% in Cu₂O, whose band edge has d states.", "Of the 2.79 that the ions add to the mean permittivity, 0.75 comes from the vibration at 160 cm⁻¹ (kinetic energy 69% Zn and 30% Te), 0.52 from that at 195 cm⁻¹ (70% Ga and 27% Te) and 0.43 from that at 172 cm⁻¹ (54% In and 45% Te). The lowest vibration that adds 0.1 or more is at 85 cm⁻¹ (59% Te and 38% In), and adds 0.37. The polar vibrations' mean frequency, weighted by what each adds and taken over inverse squares, is 145 cm⁻¹. That leaves out those under 85 cm⁻¹, which together add only 0.07.", "The lowest optical vibration's kinetic energy is 59% Te, 21% In and 14% Zn, and the highest one's 69% Ga and 22% Te."]}, "run_times": {"this_property": ["r²SCAN+rVV10 finite-difference Γ-point phonons with their ground state (7 atoms, 5×5×5 k-mesh): 6 s on one H100 GPU.", "r²SCAN DFPT permittivity and Born charges with their ground state (7 atoms, 5×5×5 k-mesh, 8×8×8 k-mesh for the density and further k-points of its own for the field's response): 2.3 min on 4 vCPUs (AMD EPYC 9R45).", "Together these used 9.2 vCPU-minutes and 6 s of an H100."]}}